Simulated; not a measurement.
{"formula": "Ag2Ga2TeSe3", "space_group": "C2", "property": "point defect", "of": {"defect": "F on Se's site", "site": ["Se", "4c", 0.251, 0.2306, 0.286]}, "method": {"name": "HSE06 supercell at one k-point, with the atoms held where r²SCAN+rVV10 left them after a search in PBEsol, and corrected for its size", "program": "VASP 6.6.1, with our DFT code for the band gap and the permittivities, and pydefect 0.10.1 for the correction", "known_error": "Twenty donors' levels were 0.13 eV from measured ones on average, but the eight deeper than 0.1 eV were 0.3 off and the worst 1.2."}, "notes": ["Only the nearest neighbours are listed, so longer bonds may be left out.", "The remaining notes are on the crystal's structure and ground state.", "r²SCAN+rVV10 puts Cu's and Ag's filled d levels too high, so such a compound's gap is typically 0.6 to 1.1 eV too narrow, and can close."], "caution": "Some of these results are doubtful; see the notes after them.", "structure": {"cell": {"a": 12.629, "b": 6.01, "c": 6.144, "beta": 117.71}, "sites": [["Ag", "4c", 0.1343, 0, 0.8754], ["Ga", "4c", 0.1276, 0.4748, 0.3867], ["Te", "2a", 0, 0.7146, 0], ["Se", "2b", 0, 0.2561, 0.5], ["Se", "4c", 0.251, 0.2306, 0.286]], "relaxed_in": "r²SCAN+rVV10", "starting_structure": "a calculated one from the Materials Project"}, "values": {"host_band_gap_eV": 1.37, "stable_charges": [1, -1], "transition_levels": [{"charges": "+1/-1", "above_valence_band_eV": 1.11, "below_conduction_band_eV": 0.26}]}, "ground_state": {"method": "r²SCAN+rVV10", "program": "our DFT code", "energy_above_hull_meV_per_atom": 12, "magnetic_order": "none"}, "notes_on_the_results": {"notes": ["Charges from +1 to −1 were calculated, in a supercell of 48 atoms whose images lie 11.1 Å apart. There, at one mean-value k-point, away from Γ, VASP relaxed nine defect structures with PBEsol, and then, with r²SCAN+rVV10, the best at each charge that the defect held. A relaxation stops, often at its first step in the second functional, once it is predicted to gain under 4 meV more in the first or 8 meV in the second, and that gain is counted. One that runs out of steps may have up to 50 meV left. The size correction (after Kumagai and Oba) uses a static permittivity of 10.8 to 11.1 by axis. Of two sites it is on the one that is lowest at a charge of +1, by 0.07 eV in PBEsol. Its other charges were started only there, and on another site its levels may differ.", "VASP then ran HSE06 on three of the defect's structures and on the perfect cell, with the atoms held. Those are the states that were stable in r²SCAN or might become so, and the hybrid hasn't tested any other charge. The valence-band top is the perfect cell's highest level, moved by r²SCAN's step from its k-point to the true top, and the gap of 1.4 eV is HSE06's by our DFT code. These values leave out spin–orbit coupling, which narrows the ground state's gap by 0.07 eV.", "As the Fermi level rises through the gap, the defect's charge goes from +1 to −1. (+1/−1) lies 1.11 eV above the valence-band top and 0.26 eV below the conduction-band bottom. It takes more than one electron at once (negative U), and there the charge 0 lies 0.24 eV higher by a hydrogen-like estimate.", "Counting from the valence-band top, the study from r²SCAN+rVV10's energies, in the same gap, has (+1/−1) at 0.89 eV.", "At a charge of +1, it has 2 Ga at 1.99 Å, where Se had 2 Ga at 2.42 Å and 2 Ag at 2.65 Å (of which 2 Ag are now 3.90 to 3.99 Å away), and lies 0.9 Å off the site. At a charge of −1, it has 1 Ga at 1.85 Å and 1 Ag at 2.47 Å, where Se had 2 Ga at 2.42 Å and 2 Ag at 2.65 Å (of which 1 Ag is now 2.91 Å away and 1 Ga is now 2.65 Å away), and lies 1.1 Å off the site, and one Ga atom has moved 0.9 Å towards the defect's site."]}, "run_times": {"this_property": ["Our DFT code, r²SCAN single point, 2 runs (8 atoms): 11 s (48 k-points) and 19 s (200 k-points) on 4 vCPUs.", "Our DFT code, r²SCAN single point with band energies, 3 runs (8 atoms): from 8 s (120 k-points, bands at 5 k-points) to 81 s (120 k-points, bands at 194 k-points) on 4 vCPUs, summing to 1.7 min.", "Our DFT code, HSE06 single point with band energies (8 atoms, 75 k-points, bands at 2 k-points): 1.7 min on 16 vCPUs (AMD EPYC).", "Our DFT code, r²SCAN DFPT Γ-point phonons, permittivity and Born charges with their ground state (8 atoms, 120 k-points, 7×7×7 k-mesh for the density and further k-points of its own for the field's response): 2.9 min on 16 vCPUs (AMD EPYC).", "pydefect, finite-size charge corrections, 12 runs: 2 to 3 s each on 4 vCPUs, summing to 30 s.", "Its runs, timed or not, include those on the perfect crystal, and the semilocal search for the defect's structures."]}}